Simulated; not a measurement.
{"formula": "Ca3AsP", "space_group": "P2_1/c", "property": "band gap under pressure", "method": {"name": "r²SCAN+rVV10, from cells of slightly less and more volume with the shape and atoms relaxed, at 0 K", "program": "dft", "known_error": "In our tests of r²SCAN on nine mostly stiff crystals without moments, the gap's dE/d ln V was on average 1.0 eV from the measured one and its dE/dP 7 meV per GPa, though a soft crystal's error per GPa can be many times that."}, "notes": ["The remaining notes are on the crystal's structure and ground state.", "The gap in r²SCAN+rVV10 is typically 20 to 30% too narrow, by our tests."], "caution": "Some of these results are doubtful; see the notes after them.", "structure": {"cell": {"a": 8.356, "b": 7.879, "c": 8.093, "beta": 98.26}, "sites": [["Ca", "4e", 0.0609, 0.0098, 0.222], ["Ca", "4e", 0.2769, 0.1103, 0.5876], ["Ca", "4e", 0.3758, 0.6962, 0.4969], ["As", "4e", 0.4169, 0.0746, 0.262], ["P", "4e", 0.056, 0.7187, 0.0111]], "relaxed_in": "r²SCAN+rVV10", "starting_structure": "a calculated one from the Alexandria database"}, "values": {"gap_slope_with_pressure_meV_per_GPa": 22.7, "gap_slope_with_log_volume_eV": -1.0, "least_direct_gap_slope_with_log_volume_eV": -1.0, "hydrostatic_bulk_modulus_GPa": 43.8}, "ground_state": {"method": "r²SCAN+rVV10", "program": "dft", "energy_above_hull_meV_per_atom": 36, "band_gap_eV": 1.24, "magnetic_order": "none"}, "notes_on_the_results": {"notes": ["With 2% less and more volume (steps of 0.02 in ln V), and the shape and atoms relaxed, the pressure changes by +0.91 and −0.84 GPa, which is a bulk modulus of 43.8 GPa. Each 1% of volume changes a by 0.17%, b by 0.39% and c by 0.42%, and the angles too.", "The r²SCAN+rVV10 gap changes by +19 meV when squeezed and by −20 meV when stretched, so dE/d ln V is −1.00 eV and dE/dP is 22.7 meV per GPa.", "The gap stays direct, so the least direct gap has nearly the same slope.", "A slope of under 1 eV in the volume is within the method's error, so even its sign is unsure."]}, "run_times": {"this_property": ["r²SCAN+rVV10 relaxation in a fixed cell, 7 runs (20 atoms, 90 k-points): from 21 s (1 step) to 36 s (5 steps) on 16 vCPUs (AMD EPYC), summing to 3.4 min.", "r²SCAN+rVV10 single point with band energies, 3 runs (20 atoms, 3×3×3 k-mesh, bands at 45 k-points): 15 to 18 s each on 16 vCPUs (AMD EPYC), summing to 49 s.", "Together these used 68 vCPU-minutes."]}}